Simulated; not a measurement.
{"formula": "Sc5Rh4Ga", "space_group": "P4/mmm", "property": "Bader charges", "method": {"name": "r²SCAN, with Bader's analysis of the density", "program": "our DFT code", "known_error": "In our tests on over 100 crystals, our DFT code's and VASP's mean charges of an element differed by 0.01 e in the median, and by about 0.3 e at most, in perchlorates, where our DFT code's match a calculation with all the electrons."}, "notes": ["Sites are numbered by element in the order of the structure's list, and are given only where an element's atoms differ by 0.05 e or more.", "A Bader charge is not an oxidation state: in a salt it's usually smaller, and in an alloy it also counts how the atoms share the space.", "Our own script averages the atoms' charges, and gives any maximum of the density on a bond between two like atoms of a non-metal or metalloid to those atoms.", "Electrons between the atoms, as in an electride, count as an atom's unless the density has a maximum there."], "structure": {"cell": {"a": 3.227, "c": 16.303}, "sites": [["Sc", "1a", 0, 0, 0], ["Sc", "2g", 0, 0, 0.1963], ["Sc", "2g", 0, 0, 0.392], ["Rh", "2h", 0.5, 0.5, 0.0983], ["Rh", "2h", 0.5, 0.5, 0.2962], ["Ga", "1d", 0.5, 0.5, 0.5]], "relaxed_in": "r²SCAN", "starting_structure": "a calculated one from the Open Quantum Materials Database"}, "values": {"mean_charges_e": {"Sc": 1.55, "Rh": -1.63, "Ga": -1.24}, "charges_of_unlike_sites_e": {"Sc1": 1.58, "Sc2": 1.58, "Sc3": 1.51, "Rh1": -1.59, "Rh2": -1.67}, "mean_basin_volumes_Å3": {"Sc": 10.4, "Rh": 23.5, "Ga": 23.6}}, "ground_state": {"method": "r²SCAN", "program": "our DFT code", "energy_above_hull_meV_per_atom": 9, "magnetic_order": "none"}, "run_times": {"this_property": ["Our DFT code, r²SCAN single point with Bader charges (10 atoms, 484 k-points): 22 s on 4 vCPUs (AMD EPYC)."]}}